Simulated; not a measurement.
{"formula": "Ca2Au3Zn4Al", "space_group": "P-4m2", "property": "Bader charges", "method": {"name": "r²SCAN, with Bader's analysis of the density", "program": "our DFT code", "known_error": "In our tests on over 100 crystals, our DFT code's and VASP's mean charges of an element differed by 0.01 e in the median, and by about 0.3 e at most, in perchlorates, where our DFT code's match a calculation with all the electrons."}, "notes": ["Sites are numbered by element in the order of the structure's list, and are given only where an element's atoms differ by 0.05 e or more.", "A Bader charge is not an oxidation state: in a salt it's usually smaller, and in an alloy it also counts how the atoms share the space.", "Our own script averages the atoms' charges, and gives any maximum of the density on a bond between two like atoms of a non-metal or metalloid to those atoms.", "Electrons between the atoms, as in an electride, count as an atom's unless the density has a maximum there.", "The values leave out spin–orbit coupling."], "values": {"mean_charges_e": {"Ca": 1.45, "Au": -1.26, "Zn": -0.01, "Al": 0.93}, "charges_of_unlike_sites_e": {"Au1": -1.31, "Au2": -1.24, "Zn1": 0.31, "Zn2": 0.31, "Zn3": -0.33}, "mean_basin_volumes_Å3": {"Ca": 14.2, "Au": 28.1, "Zn": 17.1, "Al": 14.0}}, "structure": {"cell": {"a": 4.123, "c": 11.479}, "sites": [["Ca", "2g", 0, 0.5, 0.2484], ["Au", "1a", 0, 0, 0], ["Au", "2g", 0, 0.5, 0.6403], ["Zn", "1c", 0.5, 0.5, 0.5], ["Zn", "1d", 0, 0, 0.5], ["Zn", "2g", 0, 0.5, 0.8611], ["Al", "1b", 0.5, 0.5, 0]], "relaxed_in": "r²SCAN", "starting_structure": "a calculated one from the Alexandria database"}, "ground_state": {"method": "r²SCAN", "program": "our DFT code", "energy_above_hull_meV_per_atom": 42, "magnetic_order": "none"}, "run_times": {"this_property": ["Our DFT code, r²SCAN single point with Bader charges (10 atoms, 432 k-points): 41 s on 4 vCPUs (AMD EPYC)."]}}